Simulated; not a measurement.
{"formula": "BaAg3Ga2", "space_group": "Cmcm", "property": "optical response and colour of a metal", "method": {"name": "r²SCAN", "program": "dft", "known_error": "In our tests on 21 metals, its reflectance near 633 nm missed the measured one by 4 percentage points in the median, but by 19 to 28 in copper, TiN and AuAl₂, and in an earlier test by 38 in VN."}, "notes": ["The spectrum is that of independent particles, without local fields or spin–orbit coupling. The free electrons' damping isn't calculated, but taken as 0.1 eV. The transitions between bands are smeared by 0.1 eV, and their lifetimes, which would smooth peaks and dips, are left out.", "A reflectance is a flat surface's at normal incidence, and the colour is that of its mirror reflection in daylight. They and ε are means over polarisations. The film is free-standing and has that mean ε, and the sunlight is AM1.5G. The sphere is far smaller than the wavelength, and a value for a range is a mean over photon energy.", "r²SCAN puts the filled d bands of Ag too high, so any transitions from them begin too low, in a true metal by some tenths of an eV.", "The lowest plasmon is taken as the first energy at which ε₁ rises through zero with an ε₂ under 2, or under 5 if that zero is sharp. The strongest peak of energy loss can lie far higher. Over 8 eV ε₁ often grazes zero, so the plasmon can be many eV wide, and another zero could have counted. Its energy hasn't been tested against measurement."], "values": {"unscreened_plasma_energy_of_free_electrons_eV": 3.5, "least_unscreened_plasma_energy_over_polarisations_eV": 3.0, "polarisation_of_plasmon_and_onset": "along c", "lowest_plasmon_eV": 9.7, "interband_onset_eV": null, "reflectance_percent": {"450 nm": 57, "550 nm": 55, "633 nm": 62, "650 nm": 64}, "permittivity_at_633_nm": {"ε1": -8.3, "ε2": 16}, "interband_ε2": {"0.5 eV": 71, "0.75 eV": 50, "1 eV": 38, "1.25 eV": 31, "1.5 eV": 26, "2 eV": 15, "3 eV": 10, "5 eV": 4.7}, "plasmonic_quality_−ε1/ε2_at_633_nm": 0.52, "colour_CIELAB": {"L*": 80, "a*": 4, "b*": 1, "C*": 4}, "sunlight_absorbed_by_an_opaque_piece_percent": 37, "daylight_through_a_10_nm_film_percent": 30, "width_of_hyperbolic_range_eV": 0.0, "absorption_of_a_small_sphere_in_water_um2_per_um3": {"400 to 700 nm": 19, "700 to 1350 nm": 4.6}, "mean_interband_ε2_from_800_to_2500_nm": 41}, "structure": {"cell": {"a": 10.995, "b": 8.822, "c": 5.512}, "sites": [["Ba", "4c", 0, 0.1758, 0.25], ["Ag", "4c", 0, 0.5649, 0.25], ["Ag", "8g", 0.196, 0.7752, 0.25], ["Ga", "8e", 0.2927, 0, 0]], "relaxed_in": "r²SCAN", "starting_structure": "a calculated one from the Alexandria database"}, "ground_state": {"method": "r²SCAN", "program": "dft", "energy_above_hull_meV_per_atom": 26, "magnetic_order": "none"}, "notes_on_the_results": {"notes": ["The free electrons' plasma energy is 3.50 eV (3.0 along a, 3.2 along b and 4.2 along c). The plasmon is given for light polarised along c, where the crystal conducts best. With the transitions between bands, the lowest plasmon lies at 9.70 eV, where that polarisation's ε₁ rises through zero and ε₂, with the free electrons' part, is 1.2.", "For light polarised along c, the ε₂ of the transitions between bands is already over 1 at 0.3 eV, the lowest energy that is looked at, so no onset is given. A clear window, in which it stays under 1 just above the plasmon, is looked for only where the plasmon lies under 5 eV.", "At 633 nm, by axis, ε is −3.3 + 20i along a, −5.8 + 12i along b and −16 + 15i along c. Depending on the polarisation, it reflects 57% along a, 57% along b and 73% along c, a contrast of 16 points.", "The absorption of a small sphere of it in water has no strong, clear peak between 0.5 and 5 eV, but rises to 103 μm² per μm³ by 5 eV. The sphere's plasmon needs ε₁ near −3.5 and a small ε₂.", "From 0.88 eV to 1.79 eV, ε₁ is negative for one polarisation and positive for another, and that is the widest of several such stretches. But to count as hyperbolic it has to be larger in size than ε₂ in both, and no such range is 0.05 eV wide. Within that stretch it comes nearest at 1.36 eV, where ε is 9.2 + 21i along a, −15 + 30i along b and −21 + 38i along c."]}, "run_times": {"this_property": ["r²SCAN single point with independent-particle optics (12 atoms, 216 k-points, 180 bands, k·p interpolation between the k-points): 2.4 min on 4 vCPUs (AMD EPYC)."]}}